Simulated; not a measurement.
{"step": "H2* + F* → HF* + H*", "face": "tetragonal MoSi₂(110)", "about": "Part of a network of reactions for the thermal atomic layer deposition of MoSi2 on itself. The slab was cut from the crystal at rev-vdW-DF2's lattice (a = 3.215, c = 7.867 Å), and is 6.8 Å thick, with its lowest 50% of atoms held and Mo and Si outermost. In rev-vdW-DF2 its surface energy is 8% above that of the lowest face that was tried, (112), at chemical potentials midway between those of the film's equilibria with its two neighbouring solids. In rev-vdW-DF2's tests of this slab with Cl, CO and an adatom, a finer k-mesh than the energies' moved an energy of adsorption by up to 0.005 eV (0.2%), a wider cell (where the site was the same) by 0.007 eV (0.3%), and more held layers by 0.04 eV (2.1%), where the percentages are of those energies' mean size. The film is taken to be this form of the crystal, though it may grow in another, or be amorphous.", "method": "Plane-wave PAW DFT in our DFT code. rev-vdW-DF2 made the structures and vibrations, from starts that learned potentials proposed, and r²SCAN+rVV10, optB88-vdW and RPBE are single points on those structures. optB88-vdW is close kin to rev-vdW-DF2, so their agreement shows little, and RPBE has no dispersion, so it binds large fragments too weakly. A star marks what is adsorbed. Each fragment is alone in its cell on a clean face, where a film that grows is crowded and rough. Energies are electronic, with no zero-point energy unless they say so. The slab is Mo28Si56, with its lowest 42 atoms held, in a cell of 1.25 nm² by 22.5 Å, with a dipole correction. Its k-mesh is 2×2 shifted for structures and 3×3 for energies, which are extrapolated from a Gaussian smearing of 0.2 eV. Each energy had a search for lower electronic states. rev-vdW-DF2's also tested for a magnet, and the other methods have spin only where it found one. Wavenumbers are with the slab held still, so by the reduced mass the stretch of a bond to one of its atoms is too low, by up to about half where that atom is much the lighter. Reactants and products are each at their lowest found, and apart, from runs that aren't among those timed here. For a metal complex that any cycle doses, a whole silane, H2, O2, O3 and N2O, that is only among the forms in which it lands from the gas. Atoms count as bonded within 1.22 times the sum of their covalent radii plus 0.1 Å, and hollows of different stacking aren't told apart.", "search": "The learned potential PET-MAD began 18 scans and 40 guesses with the bonds half made, and refined the lowest, which it also tried at 24 other places. Another learned potential climbed from 32 copies of the lowest tops. DFT tried 2 of the lowest paths, and a lower one may exist. Moves between sites and conformers are taken to be faster than the step. One calculator jumped between all these structures, which is the likely cause of any warning on its trajectory's energy.", "known_errors": ["Against 15 barriers of small molecules on Ru, Rh, Ir and NiAl, derived from measurements (three are those of functionals that match molecular beams, one of them RPBE), the mean absolute error was 0.41 eV (46% of the mean size) in rev-vdW-DF2, 0.50 (55%) in r²SCAN+rVV10, 0.35 (39%) in optB88-vdW and 0.16 (18%) in RPBE. On average rev-vdW-DF2 put the 7 from the gas 0.56 eV (77%) too low, the 5 splittings on the surface 0.29 eV (31%) too low and the 3 recombinations 0.28 eV (22%) too high. In rev-vdW-DF2, 29 differences between them of over 0.2 eV (0.87 on average) were 58% off, and 86% had the right sign. So rev-vdW-DF2 missed our pass mark (0.2 eV and 25%, with differences under 50% off and 85% right in sign). RPBE met it. Trends between faces are barely tested. No measured case had a halogen, a precursor or a large ligand, or was on Mo or a silicide.", "A random 162 steps were searched again on PET-MAD alone, about three times as hard and from another seed. In rev-vdW-DF2 its top was over 0.1 eV lower (about 14% of a typical barrier) in 24, and that much higher in 11. Only 10 of the lower ones were converged saddles that lead to the products, and those were at most 0.5 eV lower.", "As a test of the program alone, VASP made r²SCAN+rVV10 single points on the same structures for 1099 steps of smaller fragments without spin. Its barriers differed from our DFT code's by a mean 0.004 eV (0.6% of their mean size), and by at most 0.03."], "outcome": "The top is a saddle that was converged on DFT's forces, with a negative curvature along its mode. DFT relaxations from its two sides gave the structures before and after it. Those could stop at 0.05 eV/Å, so either may be a shelf and no true minimum.", "top_above_the_reactants_eV": {"rev-vdW-DF2": 1.12, "r²SCAN+rVV10": 1.21, "optB88-vdW": 1.15, "RPBE": 1.07, "range": "0.14 eV, 12% of their mean size (0.09 eV without RPBE)"}, "reaction_energy_eV": {"rev-vdW-DF2": 1.07, "r²SCAN+rVV10": 1.1, "optB88-vdW": 1.1, "RPBE": 1.01, "range": "0.09 eV, 8% of their mean size (0.03 eV without RPBE)", "signs": "agree"}, "rates": {"about": "By transition-state theory, at kT/h over the highest in free energy of the top and the two sides, with no tunnelling, diffusion or count of equivalent paths. Where two fragments meet, a constant is per site, and is to be multiplied by both coverages. The adsorbate's atoms vibrate harmonically on a rigid slab, with imaginary modes and those under 50 cm⁻¹ raised to that, which understates the entropy of what is loosely bound.", "°C": [200, 300, 400], "forward": {"rev-vdW-DF2_zero_point_change_to_the_top_eV": -0.03, "rev-vdW-DF2_prefactor_over_the_top_at_300_°C_per_s": "1.5e+12", "log10_rate_constant_per_s": {"rev-vdW-DF2": [0.7, 2.7, 4.0], "r²SCAN+rVV10": [-0.3, 1.9, 3.4], "optB88-vdW": [0.3, 2.3, 3.8], "RPBE": [1.2, 3.1, 4.4], "range": [1.5, 1.2, 1.0], "range_without_RPBE": [1.0, 0.8, 0.6]}}, "backward": {"rev-vdW-DF2_zero_point_change_to_the_top_eV": -0.03, "rev-vdW-DF2_prefactor_over_the_top_at_300_°C_per_s": "3.7e+11", "log10_rate_constant_per_s": {"rev-vdW-DF2": [11.4, 11.4, 11.3], "r²SCAN+rVV10": [10.8, 10.9, 10.9], "optB88-vdW": [11.4, 11.4, 11.3], "RPBE": [11.3, 11.2, 11.2], "range": [0.6, 0.5, 0.4], "range_without_RPBE": [0.6, 0.5, 0.4]}}}, "in_rev-vdW-DF2": {"apart": {"H2*": "H to 1 Mo (×2)", "F*": "F to 1 Mo", "HF*": "F to 1 Mo", "H*": "H to 1 Mo"}, "along_the_path": {"before": {"eV_against_the_top_on_the_structures_mesh": -1.1, "parting_H1–H2_Å": 0.84, "forming_H1–F3_Å": 2.62, "bonded": "H to 1 Mo (×2); F to 1 Si"}, "top": {"eV_against_the_top_on_the_structures_mesh": 0.0, "parting_H1–H2_Å": 1.16, "forming_H1–F3_Å": 1.1, "bonded": "H to 1 Mo; F to 1 Si"}, "after": {"eV_against_the_top_on_the_structures_mesh": -0.11, "parting_H1–H2_Å": 1.5, "forming_H1–F3_Å": 0.97, "bonded": "H to 1 Mo"}}, "at_the_top": {"bonds_to_the_slab_Å": {"H2–Mo(s)": [1.83], "F3–Si(s)": [2.15]}, "own_bonds_Å": {"H1–F3": 1.1}, "bader_charge_e": -0.61, "bader_charges_e": {"H1": 0.54, "H2": -0.4, "F3": -0.76}, "work_function_eV": {"clean": 4.45, "with_it": 4.68}, "d_band_centre_of_the_bonded_atoms_when_clean_eV": -0.11, "largest_move_of_a_slab_atom_Å": 0.11, "wavenumbers_cm-1": "291i 110 170 403 770 959 1041 1175 1692", "structure_Å": "H1 0.00 0.00 2.01; H2 -0.44 1.05 1.76; F3 0.41 -0.99 2.23; Mo(s) -0.47 1.16 -0.06; Si(s) 0.36 -1.34 0.11"}}, "run_times": ["a search for a fragment's poses with the learned potential PET-MAD (86 atoms): 296 s on 16 vCPUs (AMD EPYC).", "a search for a step's saddles with the learned potential PET-MAD (87 atoms): 1,522 s on 16 vCPUs (Intel Xeon).", "rev-vdW-DF2 search for a saddle and its ends in our DFT code, with the learned potential PET-MAD choosing the steps (87 atoms): 596 s on 16 vCPUs (Intel Xeon).", "rev-vdW-DF2 relaxation of a slab in our DFT code (84 atoms): 23 s on 16 vCPUs (AMD EPYC).", "rev-vdW-DF2 single point on a slab in our DFT code, with a search for lower electronic states, 3 runs (84 to 87 atoms): 35 to 324 s each on 16 vCPUs (AMD EPYC, Intel Xeon).", "r²SCAN+rVV10 single point on a slab in our DFT code, with a search for lower electronic states, 2 runs (84 to 87 atoms): 97 to 251 s each on 16 vCPUs (AMD EPYC, Intel Xeon).", "optB88-vdW single point on a slab in our DFT code, with a search for lower electronic states, 2 runs (84 to 87 atoms): 63 to 90 s each on 16 vCPUs (Intel Xeon).", "RPBE single point on a slab in our DFT code, with a search for lower electronic states, 2 runs (84 to 87 atoms): 42 to 101 s each on 16 vCPUs (AMD EPYC, Intel Xeon).", "searches for saddles and their ends with a learned potential, and not DFT (87 atoms): 17 s on one shared H100.", "rev-vdW-DF2 force constants of an adsorbate by finite differences in our DFT code (87 atoms): 287 s on 16 vCPUs (AMD EPYC)."]}